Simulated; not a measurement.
{"pair": "O–I", "atomic_numbers": [8, 53], "series": ["Short-range repulsion between O and another atom", "Short-range repulsion between I and another atom"], "about": "The energy of two neutral atoms as they're pushed together, over that of the separate atoms in the same method. It sets how an ion scatters and slows in plasma etching, sputtering and implantation. Each value is that of the lowest electronic state found with the nuclei at rest. A real collision can be too fast to stay in that state, and can eject electrons, and in a solid the neighbours change the last few eV.", "method": "All-electron calculations in PySCF, spin-unrestricted, with scalar relativity (spin-free X2C), Gaussian nuclei, density fitting and no spin–orbit coupling. The basis is Dyall's uncontracted all-electron triple-zeta one, to which we added even-tempered diffuse functions, and d and f functions in its gaps. It has no counterpoise correction. Of the functionals, r²SCAN is the main one, and only ωB97M-V has a term for dispersion.", "search": "At each distance r²SCAN searched the spins and the numbers of filled σ, π, δ and φ orbitals, in the like double-zeta basis, with real orbitals and the symmetry C2v. It moved one electron at a time, tried the neighbouring distances' configurations and orbitals, and tried opposite spins on the two atoms. The other methods ranked up to twelve of its configurations within 2 eV of its lowest, in that basis. Its own lowest few and each of theirs were then run in the triple-zeta basis, where each method gives its lowest. They all start from r²SCAN's orbitals, so they can miss a state that it puts higher or lacks, as where Hartree–Fock would part the two spins further, or slide into another of the same symmetry. No solution's stability was tested, so one may be a saddle point, and too high. For each free atom, up to eight within 2 eV were run in every method. A d-block atom was also run from every high-spin filling of its s and d orbitals, and of their hybrids. Under about 100 eV, Hartree–Fock then made a like search of its own for the pair, and gives the lower of its two results. MP2 and CCSD(T) weren't run on that search's states.", "correlated_methods": "CCSD(T) is unrestricted MP2 in the triple-zeta basis, plus the difference between CCSD(T) and MP2 in the double-zeta one, without its highest empty orbitals. For the pair it's the lowest over the configurations that are lowest in r²SCAN, ωB97M-V or MP2. A run with an amplitude over 0.6 has broken down, and isn't counted, for the pair or for an atom. CCSD(T) also needs the same Hartree–Fock determinant in both bases. So under 100 eV it isn't given where a jump in the difference between their MP2 correlation energies suggests otherwise, as at about 0.2% of points. MP2 and CCSD(T) correlate the outer 31 of the 61 electrons, and are given only at distances where a gap still lies between those and the rest. In MP2 tests of four heavy pairs that freeze shallow shells, that raised the repulsion by up to 4% at 20 to 110 eV, and by up to 16% at a few eV.", "formulas": "ZBL, Kr–C and Molière aren't calculations of this pair. They're the general screened Coulomb formulas that simulators of sputtering and implantation use, with the last two on Firsov's screening length, as in SDTrimSP's manual (Mutzke et al., report IPP 2019-02).", "numerical_checks": "A sample of 89 pairs was searched again, about twice as widely. Atoms with open d shells are the hardest to search, and there is one such atom in 39 of those pairs, and two in 14. Of the sample's 1845 distances, the second search was over 0.05 eV lower at 5 (at worst by 0.08 eV, for Mg–La at 2.2 Å, or 4% of its energy of 2.11 eV), and the first at 4 (at worst by 0.12 eV, for Br–Zr at 2 Å, or 7.1% of its energy of -1.67 eV). At 24 test geometries of 12 pairs, a much finer grid, exact integrals on the same density, and dropping fewer nearly dependent functions each moved r²SCAN's repulsion by at most 0.004 eV, and at most 0.7%.", "lab_check": "This sort of pair hasn't been checked against measurements, which we have only for pairs of noble gases. Pairs of noble gases missed our check against 26 curves of 14 pairs, which were fitted to the scattering of fast beams between 1954 and 1974, and mostly come from one review (Leonas, Sov. Phys. Usp. 15, 266 (1973)). At the middles of those curves, from 0.4 to 78 eV, r²SCAN's closest approach is off by a mean 5.4% (the mark was 5%, the signed mean is +3.7% and the worst 13%), CCSD(T)'s by 5.4% and the ZBL formula's by 9.7%. In its changes between pairs, of a mean 0.61 Å, r²SCAN is off by 21% (the mark was a third), with the right sign in 219 of the 222 over 0.1 Å.", "free_atoms_in_r²SCAN": {"O": {"spin": 2, "highest_filled_level_eV": -7.9}, "I": {"spin": 1, "highest_filled_level_eV": -7.0}}, "energies_eV": [{"distance_Å": 0.2, "r²SCAN": 7803.6, "LDA": 7789.4, "PBE0": 7801.4, "ωB97M-V": 7804.6, "Hartree–Fock": 7814.8, "MP2": 7808.9, "CCSD(T)": 7809.7, "ZBL": 7831.2, "Kr–C": 7628.2, "Molière": 7402.2}, {"distance_Å": 0.25, "r²SCAN": 4810.4, "LDA": 4798.5, "PBE0": 4808.8, "ωB97M-V": 4811.2, "Hartree–Fock": 4819.6, "MP2": 4813.6, "CCSD(T)": 4814.4, "ZBL": 4857.5, "Kr–C": 4762.3, "Molière": 4717.0}, {"distance_Å": 0.3, "r²SCAN": 3169.7, "LDA": 3158.8, "PBE0": 3168.6, "ωB97M-V": 3170.7, "Hartree–Fock": 3178.9, "MP2": 3172.3, "CCSD(T)": 3173.3, "ZBL": 3187.1, "Kr–C": 3145.8, "Molière": 3209.7}, {"distance_Å": 0.35, "r²SCAN": 2208.9, "LDA": 2198.8, "PBE0": 2208.1, "ωB97M-V": 2210.2, "Hartree–Fock": 2218.6, "MP2": 2211.7, "CCSD(T)": 2212.8, "ZBL": 2179.9, "Kr–C": 2162.8, "Molière": 2286.4}, {"distance_Å": 0.4, "r²SCAN": 1591.6, "LDA": 1582.4, "PBE0": 1591.0, "ωB97M-V": 1593.1, "Hartree–Fock": 1601.5, "MP2": 1594.7, "CCSD(T)": 1595.7, "ZBL": 1540.2, "Kr–C": 1532.6, "Molière": 1682.9}, {"distance_Å": 0.45, "r²SCAN": 1160.9, "LDA": 1152.8, "PBE0": 1160.4, "ωB97M-V": 1162.3, "Hartree–Fock": 1170.2, "MP2": 1163.8, "CCSD(T)": 1164.7, "ZBL": 1117.2, "Kr–C": 1112.6, "Molière": 1268.7}, {"distance_Å": 0.5, "r²SCAN": 854.8, "LDA": 847.6, "PBE0": 854.3, "ωB97M-V": 856.0, "Hartree–Fock": 863.1, "MP2": 857.2, "CCSD(T)": 858.1, "ZBL": 828.0, "Kr–C": 824.0, "Molière": 973.5}, {"distance_Å": 0.6, "r²SCAN": 483.8, "LDA": 478.2, "PBE0": 483.4, "ωB97M-V": 484.8, "Hartree–Fock": 490.5, "MP2": 485.5, "CCSD(T)": 486.3, "ZBL": 478.7, "Kr–C": 474.3, "Molière": 595.2}, {"distance_Å": 0.7, "r²SCAN": 291.3, "LDA": 286.8, "PBE0": 291.0, "ωB97M-V": 292.1, "Hartree–Fock": 296.8, "MP2": 292.6, "CCSD(T)": 293.2, "ZBL": 291.5, "Kr–C": 287.3, "Molière": 376.6}, {"distance_Å": 0.8, "r²SCAN": 183.3, "LDA": 179.4, "PBE0": 183.1, "ωB97M-V": 184.0, "Hartree–Fock": 188.3, "MP2": 184.1, "CCSD(T)": 184.8, "ZBL": 184.5, "Kr–C": 180.8, "Molière": 243.8}, {"distance_Å": 0.9, "r²SCAN": 116.3, "LDA": 112.8, "PBE0": 116.1, "ωB97M-V": 116.8, "Hartree–Fock": 121.0, "MP2": 116.5, "CCSD(T)": 117.3, "ZBL": 120.3, "Kr–C": 117.2, "Molière": 160.6}, {"distance_Å": 1.0, "r²SCAN": 70.55, "LDA": 67.68, "PBE0": 70.36, "ωB97M-V": 70.94, "Hartree–Fock": 74.43, "MP2": 70.52, "CCSD(T)": 71.17, "ZBL": 80.3, "Kr–C": 77.79, "Molière": 107.1}, {"distance_Å": 1.1, "r²SCAN": 41.06, "LDA": 38.68, "PBE0": 40.93, "ωB97M-V": 41.35, "Hartree–Fock": 44.31, "MP2": 40.97, "CCSD(T)": 41.48, "ZBL": 54.71, "Kr–C": 52.55, "Molière": 72.16}, {"distance_Å": 1.2, "r²SCAN": 22.68, "LDA": 20.64, "PBE0": 22.61, "ωB97M-V": 22.91, "Hartree–Fock": 25.59, "MP2": 22.56, "CCSD(T)": 23.0, "ZBL": 37.94, "Kr–C": 35.99, "Molière": 49.03}, {"distance_Å": 1.3, "r²SCAN": 11.49, "LDA": 9.678, "PBE0": 11.48, "ωB97M-V": 11.69, "Hartree–Fock": 14.28, "MP2": 11.37, "CCSD(T)": 11.77, "ZBL": 26.72, "Kr–C": 24.93, "Molière": 33.55}, {"distance_Å": 1.4, "r²SCAN": 4.831, "LDA": 3.159, "PBE0": 4.861, "ωB97M-V": 5.02, "Hartree–Fock": 7.629, "MP2": 4.713, "CCSD(T)": 5.1, "ZBL": 19.09, "Kr–C": 17.42, "Molière": 23.09}, {"distance_Å": 1.5, "r²SCAN": 0.977, "LDA": -0.603, "PBE0": 1.051, "ωB97M-V": 1.177, "Hartree–Fock": 3.854, "MP2": 0.893, "CCSD(T)": 1.256, "ZBL": 13.82, "Kr–C": 12.26, "Molière": 15.98}, {"distance_Å": 1.6, "r²SCAN": -1.154, "LDA": -2.669, "PBE0": -1.037, "ωB97M-V": -0.927, "Hartree–Fock": 1.797, "MP2": -1.089, "CCSD(T)": -0.85, "ZBL": 10.13, "Kr–C": 8.679, "Molière": 11.1}, {"distance_Å": 1.8, "r²SCAN": -2.681, "LDA": -4.098, "PBE0": -2.49, "ωB97M-V": -2.378, "Hartree–Fock": 0.165, "MP2": -2.188, "CCSD(T)": -2.325, "ZBL": 5.625, "Kr–C": 4.411, "Molière": 5.424}], "closest_approach": {"about": "The turning point of a head-on collision with that energy in the centre-of-mass frame, by interpolating each method's energies.", "values": [{"energy_eV": 1, "distance_Å": {"r²SCAN": 1.499, "LDA": 1.45, "PBE0": 1.502, "ωB97M-V": 1.506, "Hartree–Fock": 1.66, "MP2": 1.496, "CCSD(T)": 1.509, "ZBL": 2.47, "Kr–C": 2.253, "Molière": 2.285}, "formulas'_errors_in_%_of_r²SCAN's_distance": {"ZBL": 64.7, "Kr–C": 50.3, "Molière": 52.4}, "of_the_methods_but_Hartree–Fock": {"spread_in_%_of_r²SCAN's_distance": 3.9, "against_ZBL": "all stop the atoms closer together"}}, {"energy_eV": 3, "distance_Å": {"r²SCAN": 1.441, "LDA": 1.403, "PBE0": 1.442, "ωB97M-V": 1.445, "Hartree–Fock": 1.535, "MP2": 1.438, "CCSD(T)": 1.447, "ZBL": 2.03, "Kr–C": 1.916, "Molière": 1.968}, "formulas'_errors_in_%_of_r²SCAN's_distance": {"ZBL": 40.9, "Kr–C": 33.0, "Molière": 36.6}, "of_the_methods_but_Hartree–Fock": {"spread_in_%_of_r²SCAN's_distance": 3.1, "against_ZBL": "all stop the atoms closer together"}}, {"energy_eV": 10, "distance_Å": {"r²SCAN": 1.318, "LDA": 1.296, "PBE0": 1.318, "ωB97M-V": 1.321, "Hartree–Fock": 1.358, "MP2": 1.317, "CCSD(T)": 1.322, "ZBL": 1.604, "Kr–C": 1.559, "Molière": 1.629}, "formulas'_errors_in_%_of_r²SCAN's_distance": {"ZBL": 21.7, "Kr–C": 18.2, "Molière": 23.6}, "of_the_methods_but_Hartree–Fock": {"spread_in_%_of_r²SCAN's_distance": 1.9, "against_ZBL": "all stop the atoms closer together"}}, {"energy_eV": 30, "distance_Å": {"r²SCAN": 1.154, "LDA": 1.142, "PBE0": 1.154, "ωB97M-V": 1.156, "Hartree–Fock": 1.172, "MP2": 1.154, "CCSD(T)": 1.156, "ZBL": 1.267, "Kr–C": 1.249, "Molière": 1.33}, "formulas'_errors_in_%_of_r²SCAN's_distance": {"ZBL": 9.7, "Kr–C": 8.2, "Molière": 15.2}, "of_the_methods_but_Hartree–Fock": {"spread_in_%_of_r²SCAN's_distance": 1.2, "against_ZBL": "all stop the atoms closer together"}}, {"energy_eV": 100, "distance_Å": {"r²SCAN": 0.931, "LDA": 0.925, "PBE0": 0.931, "ωB97M-V": 0.932, "Hartree–Fock": 0.94, "MP2": 0.931, "CCSD(T)": 0.933, "ZBL": 0.945, "Kr–C": 0.938, "Molière": 1.017}, "formulas'_errors_in_%_of_r²SCAN's_distance": {"ZBL": 1.5, "Kr–C": 0.7, "Molière": 9.2}, "of_the_methods_but_Hartree–Fock": {"spread_in_%_of_r²SCAN's_distance": 0.9, "against_ZBL": "all stop the atoms closer together"}}, {"energy_eV": 300, "distance_Å": {"r²SCAN": 0.694, "LDA": 0.691, "PBE0": 0.694, "ωB97M-V": 0.695, "Hartree–Fock": 0.698, "MP2": 0.695, "CCSD(T)": 0.695, "ZBL": 0.694, "Kr–C": 0.691, "Molière": 0.752}, "formulas'_errors_in_%_of_r²SCAN's_distance": {"ZBL": 0.0, "Kr–C": -0.4, "Molière": 8.3}, "of_the_methods_but_Hartree–Fock": {"spread_in_%_of_r²SCAN's_distance": 0.6, "against_ZBL": "they disagree on the sign"}}, {"energy_eV": 1000, "distance_Å": {"r²SCAN": 0.4742, "LDA": 0.4729, "PBE0": 0.4741, "ωB97M-V": 0.4744, "Hartree–Fock": 0.4756, "MP2": 0.4746, "CCSD(T)": 0.4747, "ZBL": 0.4681, "Kr–C": 0.4674, "Molière": 0.4948}, "formulas'_errors_in_%_of_r²SCAN's_distance": {"ZBL": -1.3, "Kr–C": -1.4, "Molière": 4.4}, "of_the_methods_but_Hartree–Fock": {"spread_in_%_of_r²SCAN's_distance": 0.4, "against_ZBL": "all stop the atoms farther apart"}}, {"energy_eV": 3000, "distance_Å": {"r²SCAN": 0.3072, "LDA": 0.3067, "PBE0": 0.3072, "ωB97M-V": 0.3073, "Hartree–Fock": 0.3076, "MP2": 0.3073, "CCSD(T)": 0.3074, "ZBL": 0.3076, "Kr–C": 0.3061, "Molière": 0.3095}, "formulas'_errors_in_%_of_r²SCAN's_distance": {"ZBL": 0.1, "Kr–C": -0.4, "Molière": 0.7}, "of_the_methods_but_Hartree–Fock": {"spread_in_%_of_r²SCAN's_distance": 0.2, "against_ZBL": "all stop the atoms closer together"}}]}, "momentum_transfer_cross_section": {"about": "The classical scattering integral of 1 − cos θ over the impact area, at that energy in the centre-of-mass frame, by our own quadrature. A calculated curve counts only where it's positive, so the pair's attraction is left out. The nuclear stopping is the energy that the moving atom loses to one at rest, integrated over the impact area, and so is that area times half its loss in a head-on collision. It's for the elements' mean masses, and leaves out electronic stopping.", "values": [{"energy_eV": 100, "area_Å²": {"r²SCAN": 3.17, "LDA": 3.13, "PBE0": 3.17, "ωB97M-V": 3.18, "Hartree–Fock": 3.22, "MP2": 3.17, "CCSD(T)": 3.18, "ZBL": 3.37, "Kr–C": 3.32, "Molière": 3.86}, "formulas'_errors_in_%_of_r²SCAN's_area": {"ZBL": 6.2, "Kr–C": 4.7, "Molière": 21.6}, "nuclear_stopping": {"O on I": {"energy_in_the_laboratory_eV": 113, "eV_Å²": {"r²SCAN": 71.1, "ZBL": 75.5}}, "I on O": {"energy_in_the_laboratory_eV": 893, "eV_Å²": {"r²SCAN": 564.0, "ZBL": 599.0}}}}, {"energy_eV": 300, "area_Å²": {"r²SCAN": 1.9, "LDA": 1.88, "PBE0": 1.9, "ωB97M-V": 1.91, "Hartree–Fock": 1.93, "MP2": 1.91, "CCSD(T)": 1.91, "ZBL": 1.89, "Kr–C": 1.87, "Molière": 2.22}, "formulas'_errors_in_%_of_r²SCAN's_area": {"ZBL": -1.0, "Kr–C": -1.9, "Molière": 16.4}, "nuclear_stopping": {"O on I": {"energy_in_the_laboratory_eV": 338, "eV_Å²": {"r²SCAN": 128.0, "ZBL": 127.0}}, "I on O": {"energy_in_the_laboratory_eV": 2680, "eV_Å²": {"r²SCAN": 1010.0, "ZBL": 1000.0}}}}, {"energy_eV": 1000, "area_Å²": {"r²SCAN": 0.921, "LDA": 0.915, "PBE0": 0.92, "ωB97M-V": 0.922, "Hartree–Fock": 0.927, "MP2": 0.923, "CCSD(T)": 0.923, "ZBL": 0.901, "Kr–C": 0.897, "Molière": 1.04}, "formulas'_errors_in_%_of_r²SCAN's_area": {"ZBL": -2.2, "Kr–C": -2.6, "Molière": 12.8}, "nuclear_stopping": {"O on I": {"energy_in_the_laboratory_eV": 1126, "eV_Å²": {"r²SCAN": 206.0, "ZBL": 202.0}}, "I on O": {"energy_in_the_laboratory_eV": 8932, "eV_Å²": {"r²SCAN": 1630.0, "ZBL": 1600.0}}}}, {"energy_eV": 3000, "area_Å²": {"r²SCAN": 0.42, "LDA": 0.419, "PBE0": 0.42, "ωB97M-V": 0.42, "Hartree–Fock": 0.422, "MP2": 0.421, "CCSD(T)": 0.421, "ZBL": 0.412, "Kr–C": 0.41, "Molière": 0.44}, "formulas'_errors_in_%_of_r²SCAN's_area": {"ZBL": -1.9, "Kr–C": -2.4, "Molière": 4.8}, "nuclear_stopping": {"O on I": {"energy_in_the_laboratory_eV": 3378, "eV_Å²": {"r²SCAN": 282.0, "ZBL": 277.0}}, "I on O": {"energy_in_the_laboratory_eV": 26796, "eV_Å²": {"r²SCAN": 2240.0, "ZBL": 2200.0}}}}]}, "electronic_states": {"about": "In r²SCAN. The screening is the energy as a share of the bare nuclei's repulsion. The spin is the excess of electrons with one spin over those with the other, or 2S. Where S² is well over S(S + 1), the determinant mixes several spin states, and its spin needn't be the true ground state's. Other methods' spins are given where their lowest configuration's differs. A dipole is positive if the second atom's end is. The next configuration's energy is over the lowest's, and is given only where one that was run lies within 1 eV. It has to differ in its numbers of σ, π, δ or φ electrons, or of doubly filled orbitals.", "values": [{"distance_Å": 0.2, "screening": 0.256, "electrons": "25 σ, 28 π, 8 δ", "spin": 1, "S²": 0.75, "highest_filled_level_eV": -2.45, "dipole_D": 4.06, "starts_tried": 7}, {"distance_Å": 0.25, "screening": 0.197, "electrons": "25 σ, 28 π, 8 δ", "spin": 1, "S²": 0.75, "highest_filled_level_eV": -2.6, "dipole_D": 3.65, "starts_tried": 8}, {"distance_Å": 0.3, "screening": 0.156, "electrons": "25 σ, 28 π, 8 δ", "spin": 1, "S²": 0.75, "highest_filled_level_eV": -3.01, "dipole_D": 2.65, "starts_tried": 6}, {"distance_Å": 0.35, "screening": 0.127, "electrons": "25 σ, 28 π, 8 δ", "spin": 1, "S²": 0.75, "highest_filled_level_eV": -3.9, "dipole_D": 1.3, "starts_tried": 5}, {"distance_Å": 0.4, "screening": 0.104, "electrons": "25 σ, 28 π, 8 δ", "spin": 1, "S²": 0.75, "highest_filled_level_eV": -4.3, "dipole_D": 1.04, "starts_tried": 5}, {"distance_Å": 0.45, "screening": 0.0856, "electrons": "25 σ, 28 π, 8 δ", "spin": 1, "S²": 0.75, "highest_filled_level_eV": -3.91, "dipole_D": 1.71, "starts_tried": 6}, {"distance_Å": 0.5, "screening": 0.07, "electrons": "25 σ, 28 π, 8 δ", "spin": 1, "S²": 0.76, "highest_filled_level_eV": -3.51, "dipole_D": 2.39, "starts_tried": 6}, {"distance_Å": 0.6, "screening": 0.0475, "electrons": "25 σ, 28 π, 8 δ", "spin": 1, "S²": 0.76, "highest_filled_level_eV": -3.18, "dipole_D": 1.36, "starts_tried": 6}, {"distance_Å": 0.7, "screening": 0.0334, "electrons": "25 σ, 28 π, 8 δ", "spin": 1, "S²": 0.75, "highest_filled_level_eV": -2.87, "dipole_D": -3.33, "starts_tried": 6}, {"distance_Å": 0.8, "screening": 0.024, "electrons": "25 σ, 28 π, 8 δ", "spin": 1, "S²": 0.75, "highest_filled_level_eV": -4.51, "dipole_D": -3.18, "starts_tried": 6}, {"distance_Å": 0.9, "screening": 0.0171, "electrons": "26 σ, 27 π, 8 δ", "spin": 1, "S²": 0.75, "highest_filled_level_eV": -4.79, "dipole_D": -2.49, "next_configuration_eV": 0.63, "starts_tried": 6}, {"distance_Å": 1.0, "screening": 0.0116, "electrons": "26 σ, 27 π, 8 δ", "spin": 1, "S²": 0.76, "highest_filled_level_eV": -4.5, "dipole_D": -1.45, "starts_tried": 6}, {"distance_Å": 1.1, "screening": 0.0074, "electrons": "26 σ, 27 π, 8 δ", "spin": 1, "S²": 0.76, "highest_filled_level_eV": -4.49, "dipole_D": -0.66, "starts_tried": 6}, {"distance_Å": 1.2, "screening": 0.00446, "electrons": "26 σ, 27 π, 8 δ", "spin": 1, "S²": 0.75, "highest_filled_level_eV": -4.61, "dipole_D": 0.02, "starts_tried": 5}, {"distance_Å": 1.3, "screening": 0.00245, "electrons": "26 σ, 27 π, 8 δ", "spin": 1, "S²": 0.75, "highest_filled_level_eV": -4.8, "dipole_D": 0.64, "starts_tried": 5}, {"distance_Å": 1.4, "screening": 0.00111, "electrons": "26 σ, 27 π, 8 δ", "spin": 1, "S²": 0.76, "highest_filled_level_eV": -5.02, "dipole_D": 1.18, "starts_tried": 5}, {"distance_Å": 1.5, "screening": 0.00024, "electrons": "26 σ, 27 π, 8 δ", "spin": 1, "S²": 0.76, "highest_filled_level_eV": -5.25, "dipole_D": 1.62, "starts_tried": 5}, {"distance_Å": 1.6, "screening": -0.000302, "electrons": "26 σ, 27 π, 8 δ", "spin": 1, "S²": 0.76, "highest_filled_level_eV": -5.48, "dipole_D": 1.94, "starts_tried": 6}, {"distance_Å": 1.8, "screening": -0.00079, "electrons": "26 σ, 27 π, 8 δ", "spin": 1, "S²": 0.76, "highest_filled_level_eV": -5.96, "dipole_D": 2.27, "starts_tried": 8}]}, "convergence_with_the_basis": [{"distance_Å": 0.3, "r²SCAN_eV": {"double_zeta": 3191.6, "triple_zeta": 3169.7, "quadruple_zeta": 3167.2}, "triple_over_quadruple_in_%": 0.1}, {"distance_Å": 0.7, "r²SCAN_eV": {"double_zeta": 297.0, "triple_zeta": 291.3, "quadruple_zeta": 290.6}, "triple_over_quadruple_in_%": 0.2}, {"distance_Å": 1.2, "r²SCAN_eV": {"double_zeta": 23.08, "triple_zeta": 22.68, "quadruple_zeta": 22.62}, "triple_over_quadruple_in_%": 0.3}, {"distance_Å": 1.4, "r²SCAN_eV": {"double_zeta": 5.078, "triple_zeta": 4.831, "quadruple_zeta": 4.789}, "triple_over_quadruple_in_%": 0.9}], "against_VASP": {"about": "How close VASP's PAW files can come. These are other runs than those above: r²SCAN without spin and with Fermi smearing of 0.3 eV, for the pair and its atoms, so that both codes treat spin and occupations alike. The values are free energies. VASP had its PBE-made files, a cubic box of 11 Å and the stated cutoff. Its error is against PySCF with all electrons, and includes those of its frozen cores, its overlapping spheres, its cutoff and its box, and that of PySCF's basis. The box's reached 3.5% in tests with Cs, at 3 eV. VASP's error is given as a percentage only where the all-electron repulsion is over 3 eV. A null is a run that didn't converge or finish, as VASP's may not where its spheres overlap far.", "values": [{"distance_Å": 0.8, "all_electrons_eV": 182.1, "VASP_eV": {"O and I at 400 eV": 128.0, "O_h_GW and I_sv_GW at 900 eV": 196.2}, "error_in_%": {"O and I at 400 eV": -29.7, "O_h_GW and I_sv_GW at 900 eV": 7.8}}, {"distance_Å": 0.9, "all_electrons_eV": 114.7, "VASP_eV": {"O and I at 400 eV": 81.8, "O_h_GW and I_sv_GW at 900 eV": 119.8}, "error_in_%": {"O and I at 400 eV": -28.7, "O_h_GW and I_sv_GW at 900 eV": 4.5}}, {"distance_Å": 1.0, "all_electrons_eV": 68.93, "VASP_eV": {"O and I at 400 eV": 50.92, "O_h_GW and I_sv_GW at 900 eV": 71.2}, "error_in_%": {"O and I at 400 eV": -26.1, "O_h_GW and I_sv_GW at 900 eV": 3.3}}, {"distance_Å": 1.1, "all_electrons_eV": 39.42, "VASP_eV": {"O and I at 400 eV": 30.43, "O_h_GW and I_sv_GW at 900 eV": 40.25}, "error_in_%": {"O and I at 400 eV": -22.8, "O_h_GW and I_sv_GW at 900 eV": 2.1}}, {"distance_Å": 1.2, "all_electrons_eV": 21.03, "VASP_eV": {"O and I at 400 eV": 16.98, "O_h_GW and I_sv_GW at 900 eV": 21.25}, "error_in_%": {"O and I at 400 eV": -19.3, "O_h_GW and I_sv_GW at 900 eV": 1.1}}, {"distance_Å": 1.3, "all_electrons_eV": 9.831, "VASP_eV": {"O and I at 400 eV": 8.219, "O_h_GW and I_sv_GW at 900 eV": 9.876}, "error_in_%": {"O and I at 400 eV": -16.4, "O_h_GW and I_sv_GW at 900 eV": 0.5}}, {"distance_Å": 1.4, "all_electrons_eV": 3.166, "VASP_eV": {"O and I at 400 eV": 2.602, "O_h_GW and I_sv_GW at 900 eV": 3.162}, "error_in_%": {"O and I at 400 eV": -17.8, "O_h_GW and I_sv_GW at 900 eV": -0.1}}, {"distance_Å": 1.5, "all_electrons_eV": -0.687, "VASP_eV": {"O and I at 400 eV": -0.879, "O_h_GW and I_sv_GW at 900 eV": -0.708}}, {"distance_Å": 1.6, "all_electrons_eV": -2.808, "VASP_eV": {"O and I at 400 eV": -2.896, "O_h_GW and I_sv_GW at 900 eV": -2.834}}, {"distance_Å": 1.8, "all_electrons_eV": -4.285, "VASP_eV": {"O and I at 400 eV": -4.333, "O_h_GW and I_sv_GW at 900 eV": -4.306}}, {"distance_Å": 2.0, "all_electrons_eV": -4.113, "VASP_eV": {"O and I at 400 eV": -4.137, "O_h_GW and I_sv_GW at 900 eV": -4.125}}]}, "run_times": ["a free atom's levels in PySCF, in r²SCAN and then Hartree–Fock, to choose its frozen core, 2 runs (1 atoms): 2 to 10 s each on 16 vCPUs (AMD EPYC).", "all-electron runs of a free atom in PySCF: a search of its configurations in r²SCAN, and then LDA, PBE0, ωB97M-V, Hartree–Fock, MP2 and CCSD(T), 2 runs (1 atoms): 7 to 36 s each on 16 vCPUs (AMD EPYC, Intel Xeon).", "all-electron runs of the pair at each distance in PySCF: a search of its configurations in r²SCAN, and then LDA, PBE0, ωB97M-V, Hartree–Fock, MP2 and CCSD(T) (2 atoms): 1,444 s on 32 vCPUs (AMD EPYC).", "a search of the pair's configurations, in all-electron Hartree–Fock in PySCF (2 atoms): 139 s on 16 vCPUs (Intel Xeon).", "all-electron r²SCAN single points without spin in PySCF, of the pair and its atoms (2 atoms): 67 s on 16 vCPUs (AMD EPYC)."]}